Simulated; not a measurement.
{"material": "amorphous Si₃₆N₂₃H₂₁C₂₀ at 2.176 g/cm³", "family": "covalent amorphous films", "design": {"base": "Si", "second": "N", "second_percent": 23, "third": "C", "third_percent": 20, "fourth": "H", "fourth_percent": 21, "packing": 83}, "nominal_atomic_percent": {"C": 20.0, "H": 21.0, "N": 23.0, "Si": 36.0}, "method": "One cell of this glass, which learned potentials quenched from the melt and DFT then relaxed. One cell's values scatter about the glass's. Springs hindered gas molecules from forming while it was hot, and where there is Si they also hinder any O from bonding to C or H. The density is an input. So fast a quench leaves far more dangling bonds than a real film has, and the composition may really crystallise or unmix. VASP then calculated the cells in r²SCAN+rVV10 at one k-point, without spin. A cell counts as relaxed if no force is over 0.15 eV/Å. A learned potential proposes how the ions follow a strain or a field, and directions in which it slides are pinned. That can leave one cell's modulus a fifth too high. The moduli are Voigt's averages, an upper bound. Neighbours are counted within 0.4 Å of the sum of their covalent radii but not across four-membered rings, and their means are over the atoms other than hydrogen. The mean bond length averages each kind of bond's median, and leaves out bonds to hydrogen. The formation energy is from the elements' crystals and molecules, whose runs had their own cutoff and k-meshes, with no correction. The electrons' responses are plain r²SCAN's. The spectrum is of independent electrons on a finer mesh, with the empty bands raised by HSE06's shift. The index is at 633 nm, from ε∞ in a finite field, with that spectrum's dispersion. A defect's absorption can pull a cell's index below √ε∞.", "check_against_measurements": {"summary": "Against measurements on deposited films, at their measured densities, this method's mean error, and its root-mean-square error in a change, were: Young's modulus 15% high and 31% (9 cases, and 4 with no value); index 31% high and 76% (10 cases, and 7 with no value); dielectric constant κ 4% low and 23% (13 cases, and 1 with no value). Over amorphous materials of all sorts, they were 1% high and 2% for 50 bond lengths, and 1% high and 13% for 53 coordination numbers. The index did no better than predicting no change. No formation energy or thermal conductivity was compared.", "properties": {"Young's modulus": {"bar": "missed, with an error in a change of 31%, against a bar of 22% and 143% for predicting no change", "least_change_taken_as_resolved": "37%"}, "dielectric constant κ": {"bar": "missed, with an error in a change of 23%, against a bar of 15% and 40% for predicting no change", "least_change_taken_as_resolved": "27%"}, "mean bond length": {"bar": "missed, with an error in a change of 2.7% among films, against a bar of 2% and 22% for predicting no change", "least_change_taken_as_resolved": "4%"}, "mean coordination number": {"bar": "missed, with an error in a change of 13% (15% among films), against a bar of 10% and 69% for predicting no change", "least_change_taken_as_resolved": "17%"}}, "failed": {"refractive index": "an error in a change of 76%, against a bar of 3.5% and 18% for predicting no change"}}, "atoms_in_the_cell": {"C": 23, "H": 25, "N": 27, "Si": 42}, "density_g_per_cm3": 2.176, "youngs_modulus_gpa": 144.624, "mean_coordination": 3.685, "mean_bond_length_angstrom": 1.851, "formation_energy_ev_per_atom": -0.367, "pressure_gpa": -7.715, "static_dielectric_constant": 7.014, "refractive_index": 2.108, "bulk_modulus_gpa": 72.751, "shear_modulus_gpa": 61.875, "electronic_dielectric_constant": 4.214, "hse06_gap_between_levels_at_gamma_ev": 2.701, "failures": [], "structure_from_the_learned_potential": {"cubic_cell_side_angstrom": 11.237, "positions_angstrom": {"C": [[7.276, 9.016, 10.234], [10.141, 2.853, 11.167], [3.587, 7.035, 8.421], [5.915, 2.617, 5.808], [9.098, 10.054, 7.633], [4.645, 0.341, 4.108], [3.074, 0.724, 1.605], [6.609, 0.386, 8.066], [0.668, 7.035, 9.702], [6.465, 8.254, 7.759], [7.346, 3.196, 9.772], [3.91, 1.432, 9.908], [0.793, 8.81, 7.493], [4.379, 3.903, 8.25], [1.087, 5.214, 3.942], [1.721, 6.91, 1.515], [10.21, 4.511, 8.689], [9.298, 6.355, 6.181], [1.652, 5.38, 7.238], [6.697, 4.554, 1.428], [3.735, 4.769, 0.014], [0.567, 9.886, 8.778], [9.545, 4.387, 2.841]], "H": [[0.22, 3.586, 5.77], [1.389, 4.282, 3.465], [0.746, 2.71, 7.479], [9.509, 7.403, 6.581], [9.859, 0.703, 1.752], [9.855, 3.467, 3.365], [1.561, 0.171, 4.752], [2.695, 1.536, 2.233], [8.403, 6.518, 5.571], [8.425, 9.763, 1.446], [1.27, 6.365, 10.337], [8.403, 1.801, 6.467], [10.402, 8.051, 3.406], [7.443, 2.844, 3.362], [7.326, 0.686, 10.571], [5.137, 8.511, 4.498], [6.664, 7.871, 6.753], [8.873, 10.791, 6.846], [2.917, 0.967, 9.77], [0.731, 10.744, 2.166], [5.702, 0.151, 4.336], [1.474, 10.487, 8.871], [7.928, 2.098, 1.025], [7.158, 0.143, 5.382], [6.874, 5.517, 0.949]], "N": [[4.684, 5.24, 5.886], [4.372, 7.942, 11.219], [4.623, 9.913, 9.219], [6.03, 6.02, 9.712], [0.748, 1.058, 0.119], [4.055, 9.417, 6.502], [10.263, 7.207, 2.826], [6.647, 5.116, 4.324], [2.202, 7.963, 4.563], [7.212, 4.801, 7.391], [4.448, 3.715, 3.262], [5.134, 10.687, 0.754], [9.643, 10.903, 10.629], [3.937, 0.852, 7.118], [10.836, 9.226, 5.09], [10.388, 8.537, 0.212], [2.054, 10.711, 5.292], [10.371, 5.877, 5.401], [0.974, 4.007, 1.064], [3.624, 9.112, 2.457], [3.885, 6.471, 3.402], [1.866, 9.498, 0.191], [8.711, 6.594, 9.076], [5.381, 2.397, 0.848], [9.303, 1.485, 8.834], [10.197, 5.817, 0.351], [1.67, 3.391, 9.684]], "Si": [[4.402, 6.501, 10.184], [6.96, 2.998, 0.378], [1.6, 11.056, 1.001], [10.243, 0.992, 0.357], [10.365, 4.278, 1.117], [3.442, 3.324, 9.769], [6.244, 4.462, 8.846], [7.154, 7.36, 9.277], [5.353, 9.434, 10.769], [0.568, 8.83, 10.391], [7.041, 1.235, 6.377], [0.782, 3.965, 8.255], [10.502, 5.744, 3.697], [4.757, 0.311, 8.565], [9.324, 3.093, 9.551], [10.074, 11.032, 8.919], [7.578, 4.289, 3.041], [7.336, 9.801, 8.343], [4.826, 5.257, 4.144], [4.436, 1.029, 0.384], [3.676, 10.886, 5.829], [4.202, 10.74, 2.387], [4.61, 2.299, 4.395], [2.951, 8.363, 0.995], [10.4, 9.055, 6.674], [2.148, 5.221, 0.848], [3.849, 8.172, 3.914], [4.928, 3.92, 1.529], [3.633, 5.417, 7.308], [0.625, 5.008, 5.716], [0.777, 2.767, 11.036], [1.277, 9.187, 5.498], [10.859, 7.203, 1.22], [7.572, 1.36, 9.271], [1.632, 7.163, 8.125], [10.221, 6.088, 9.844], [4.591, 8.671, 7.884], [8.813, 5.454, 7.742], [6.31, 4.448, 5.931], [8.87, 9.483, 0.067], [2.106, 6.606, 3.432], [4.263, 2.535, 6.744]]}}, "structure_relaxed_by_dft": {"cubic_cell_side_angstrom": 11.237, "positions_angstrom": {"C": [[7.276, 9.024, 10.224], [10.139, 2.853, 11.176], [3.587, 7.029, 8.424], [5.937, 2.601, 5.799], [9.1, 10.049, 7.647], [4.628, 0.339, 4.12], [3.074, 0.73, 1.608], [6.614, 0.389, 8.058], [0.679, 7.031, 9.706], [6.456, 8.253, 7.755], [7.362, 3.198, 9.766], [3.927, 1.446, 9.911], [0.787, 8.805, 7.509], [4.393, 3.905, 8.251], [1.075, 5.224, 3.942], [1.726, 6.916, 1.517], [10.234, 4.513, 8.694], [9.301, 6.364, 6.191], [1.669, 5.372, 7.24], [6.692, 4.57, 1.413], [3.731, 4.777, 0.003], [0.574, 9.889, 8.77], [9.536, 4.395, 2.838]], "H": [[0.214, 3.586, 5.783], [1.385, 4.296, 3.458], [0.751, 2.711, 7.452], [9.52, 7.394, 6.655], [9.81, 0.726, 1.772], [9.861, 3.485, 3.377], [1.513, 0.187, 4.798], [2.683, 1.538, 2.239], [8.412, 6.568, 5.579], [8.406, 9.733, 1.465], [1.283, 6.373, 10.357], [8.446, 1.747, 6.426], [10.392, 8.065, 3.401], [7.45, 2.83, 3.339], [7.284, 0.699, 10.578], [5.17, 8.546, 4.48], [6.643, 7.868, 6.746], [8.888, 10.8, 6.865], [2.941, 0.96, 9.778], [0.725, 10.732, 2.156], [5.687, 0.137, 4.343], [1.476, 10.507, 8.875], [7.962, 2.123, 1.02], [7.161, 0.105, 5.369], [6.885, 5.538, 0.946]], "N": [[4.69, 5.212, 5.885], [4.375, 7.938, 11.216], [4.615, 9.919, 9.219], [6.03, 6.015, 9.695], [0.726, 1.045, 0.117], [4.038, 9.414, 6.491], [10.256, 7.218, 2.812], [6.646, 5.105, 4.315], [2.208, 7.977, 4.557], [7.221, 4.786, 7.381], [4.441, 3.724, 3.254], [5.116, 10.68, 0.754], [9.617, 10.914, 10.638], [3.926, 0.86, 7.131], [10.817, 9.178, 5.095], [10.394, 8.548, 0.201], [2.028, 10.716, 5.308], [10.388, 5.917, 5.406], [0.973, 4.009, 1.061], [3.622, 9.118, 2.461], [3.889, 6.481, 3.416], [1.873, 9.497, 0.186], [8.714, 6.581, 9.075], [5.395, 2.398, 0.856], [9.31, 1.485, 8.83], [10.207, 5.817, 0.348], [1.675, 3.38, 9.679]], "Si": [[4.401, 6.489, 10.184], [6.972, 3.007, 0.376], [1.602, 11.055, 0.995], [10.218, 0.999, 0.379], [10.369, 4.274, 1.12], [3.455, 3.331, 9.774], [6.25, 4.452, 8.837], [7.152, 7.354, 9.267], [5.356, 9.431, 10.763], [0.578, 8.831, 10.39], [7.06, 1.216, 6.353], [0.796, 3.954, 8.251], [10.494, 5.76, 3.696], [4.765, 0.319, 8.566], [9.335, 3.094, 9.549], [10.068, 11.044, 8.93], [7.579, 4.284, 3.032], [7.331, 9.801, 8.341], [4.827, 5.254, 4.14], [4.442, 1.034, 0.388], [3.659, 10.899, 5.835], [4.208, 10.743, 2.391], [4.608, 2.302, 4.408], [2.961, 8.358, 1.001], [10.382, 9.034, 6.689], [2.144, 5.228, 0.844], [3.863, 8.191, 3.925], [4.922, 3.931, 1.523], [3.646, 5.415, 7.317], [0.635, 5.009, 5.716], [0.774, 2.76, 11.034], [1.26, 9.179, 5.493], [10.871, 7.211, 1.215], [7.568, 1.364, 9.273], [1.647, 7.147, 8.125], [10.229, 6.084, 9.842], [4.582, 8.675, 7.88], [8.822, 5.431, 7.742], [6.322, 4.422, 5.922], [8.861, 9.484, 0.079], [2.102, 6.617, 3.433], [4.25, 2.539, 6.725]]}}, "run_times": ["melt and quenches on learned NEPs in LAMMPS, and an anneal on PET-MAD-S 1.6, 6 runs (117 to 119 atoms): 3,265 to 6,068 s each on 4 vCPUs (AMD EPYC, Intel Xeon).", "r²SCAN+rVV10 relaxation in VASP, 6 runs (117 to 119 atoms): 298 to 1,849 s each on 16 vCPUs (AMD EPYC, Intel Xeon).", "r²SCAN response to a field in VASP, 4 runs (117 to 119 atoms): 763 to 2,461 s each on 16 vCPUs (AMD EPYC, Intel Xeon).", "r²SCAN response to a field in VASP (again, by damped steps, as the Born charges had missed their sum rule), 3 runs (117 to 119 atoms): 1,363 to 3,384 s each on 16 vCPUs (AMD EPYC, Intel Xeon).", "r²SCAN+rVV10 force constants in VASP, 4 runs (117 to 119 atoms): 525 to 1,214 s each on 16 vCPUs (AMD EPYC, Intel Xeon).", "r²SCAN+rVV10 elastic constants in VASP, 6 runs (117 to 119 atoms): 884 to 1,805 s each on 16 vCPUs (AMD EPYC, Intel Xeon).", "HSE06 levels in VASP, 4 runs (117 to 119 atoms): 138 to 283 s each on 16 vCPUs (AMD EPYC).", "r²SCAN optical spectrum in VASP, 4 runs (117 to 119 atoms): 431 to 720 s each on 16 vCPUs (AMD EPYC, Intel Xeon)."]}